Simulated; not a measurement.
{"series": "Ions by the loss of Cl from TiCl₄₋ₙ(OH)ₙ, in the gas", "what_changes": "the number of Cl ligands that OH replaces, n", "about": "These values are gathered from the members' own records, and the series may have further members that aren't given here. A pair of members is compared in the methods that have both. The methods disagree on it if two put it in opposite orders, each by more than any stated margin, and it's otherwise too close to tell if one is within that margin. Signs are counted likewise. A percentage is null where the mean size is within the margin. Agreement between methods doesn't show that they're right.", "quantities": [{"quantity": "the threshold at 0 K of dissociative attachment, with the electron on what is lost, in eV", "methods_and_checks": ["A threshold is the least energy that an electron has to bring for the parts at rest, with no barrier or resonance calculated, and a negative one means that the step gives out energy. Single points in PySCF, in a triple-zeta basis with diffuse functions (quadruple zeta for CCSD(T)), on ωB97X-D3(BJ) structures, with a shared spin–orbit shift and, unless the value is vertical, zero-point energy. A member may never have been made. Each ion has the lowest form that any start reached. Other isomers weren't searched for, and may lie lower. Thresholds of attachment aren't checked against measurements."], "members": [{"member": "e⁻ + TiCl4 → TiCl3 + Cl⁻", "note": "ωB97M-V is 0.41 eV from CCSD(T) for this value, so the main value is unsure. CCSD(T) is unsure, since its triples move it by 0.64 eV for this value.", "ωB97M-V": 0.03, "PBE0-D3(BJ)": 0.27, "r²SCAN-D4": 0.58, "B2GP-PLYP-D3(BJ)": 0.51, "CCSD(T)": 0.44}, {"member": "e⁻ + TiCl3(OH) → TiCl2(OH) + Cl⁻", "ωB97M-V": 0.12, "PBE0-D3(BJ)": 0.35, "r²SCAN-D4": 0.66, "B2GP-PLYP-D3(BJ)": 0.51, "CCSD(T)": 0.47}, {"member": "e⁻ + TiCl2(OH)2 → TiCl(OH)2 + Cl⁻", "ωB97M-V": 0.28, "PBE0-D3(BJ)": 0.49, "r²SCAN-D4": 0.79, "B2GP-PLYP-D3(BJ)": 0.6, "CCSD(T)": 0.56}, {"member": "e⁻ + TiCl(OH)3 → Ti(OH)3 + Cl⁻", "ωB97M-V": 0.48, "PBE0-D3(BJ)": 0.67, "r²SCAN-D4": 0.93, "B2GP-PLYP-D3(BJ)": 0.75, "CCSD(T)": 0.72}], "agreement": {"margin": 0.05, "all methods": {"on_each_member's_sign": {"agree": 3, "disagree": 0, "too_close_to_tell": 1}, "on_each_pair's_order": {"agree": 5, "disagree": 0, "too_close_to_tell": 1}}, "PBE0-D3(BJ) against ωB97M-V": {"on_each_member's_sign": {"agree": 3, "disagree": 0, "too_close_to_tell": 1}, "on_each_pair's_order": {"agree": 6, "disagree": 0}, "mean_difference": 0.217, "mean_absolute_difference_as_percent_of_the_mean_size": 95.6, "mean_absolute_difference_in_changes_between_members_as_percent_of_their_mean_size": 11.3}, "r²SCAN-D4 against ωB97M-V": {"on_each_member's_sign": {"agree": 3, "disagree": 0, "too_close_to_tell": 1}, "on_each_pair's_order": {"agree": 6, "disagree": 0}, "mean_difference": 0.512, "mean_absolute_difference_as_percent_of_the_mean_size": 225.3, "mean_absolute_difference_in_changes_between_members_as_percent_of_their_mean_size": 21.9}, "B2GP-PLYP-D3(BJ) against ωB97M-V": {"on_each_member's_sign": {"agree": 3, "disagree": 0, "too_close_to_tell": 1}, "on_each_pair's_order": {"agree": 5, "disagree": 0, "too_close_to_tell": 1}, "mean_difference": 0.365, "mean_absolute_difference_as_percent_of_the_mean_size": 160.4, "mean_absolute_difference_in_changes_between_members_as_percent_of_their_mean_size": 46.4}, "CCSD(T) against ωB97M-V": {"on_each_member's_sign": {"agree": 3, "disagree": 0, "too_close_to_tell": 1}, "on_each_pair's_order": {"agree": 5, "disagree": 0, "too_close_to_tell": 1}, "mean_difference": 0.32, "mean_absolute_difference_as_percent_of_the_mean_size": 140.7, "mean_absolute_difference_in_changes_between_members_as_percent_of_their_mean_size": 38.4}}}, {"quantity": "the threshold at 0 K of dissociative ionisation, in eV", "methods_and_checks": ["A threshold is the least energy that an electron has to bring for the parts at rest, with no barrier or resonance calculated, and a negative one means that the step gives out energy. Single points in PySCF, in a triple-zeta basis with diffuse functions (quadruple zeta for CCSD(T)), on ωB97X-D3(BJ) structures, with a shared spin–orbit shift and, unless the value is vertical, zero-point energy. A member may never have been made. Each ion has the lowest form that any start reached. Other isomers weren't searched for, and may lie lower. The check that follows covers only the members that are marked as within it. On 16 measured thresholds of dissociative ionisation (of halomethanes, three hydrides and three carbonyls), ωB97M-V is off by a mean of 0.25 eV (2.1%), which passes the limit of 3% that was set beforehand, as do its trends."], "members": [{"member": "e⁻ + TiCl4 → TiCl3⁺ + Cl + 2 e⁻", "ωB97M-V": 12.79, "PBE0-D3(BJ)": 12.77, "r²SCAN-D4": 12.82, "B2GP-PLYP-D3(BJ)": 12.77, "CCSD(T)": 12.82}, {"member": "e⁻ + TiCl3(OH) → TiCl2(OH)⁺ + Cl + 2 e⁻", "ωB97M-V": 12.39, "PBE0-D3(BJ)": 12.37, "r²SCAN-D4": 12.44, "B2GP-PLYP-D3(BJ)": 12.38, "CCSD(T)": 12.43}, {"member": "e⁻ + TiCl2(OH)2 → TiCl(OH)2⁺ + Cl + 2 e⁻", "ωB97M-V": 11.96, "PBE0-D3(BJ)": 11.96, "r²SCAN-D4": 12.04, "B2GP-PLYP-D3(BJ)": 11.96, "CCSD(T)": 12.02}, {"member": "e⁻ + TiCl(OH)3 → Ti(OH)3⁺ + Cl + 2 e⁻", "ωB97M-V": 11.53, "PBE0-D3(BJ)": 11.53, "r²SCAN-D4": 11.63, "B2GP-PLYP-D3(BJ)": 11.54, "CCSD(T)": 11.62}], "agreement": {"margin": 0.05, "all methods": {"on_each_member's_sign": {"agree": 4, "disagree": 0}, "on_each_pair's_order": {"agree": 6, "disagree": 0}}, "PBE0-D3(BJ) against ωB97M-V": {"on_each_member's_sign": {"agree": 4, "disagree": 0}, "on_each_pair's_order": {"agree": 6, "disagree": 0}, "mean_difference": -0.01, "mean_absolute_difference_as_percent_of_the_mean_size": 0.1, "mean_absolute_difference_in_changes_between_members_as_percent_of_their_mean_size": 1.9}, "r²SCAN-D4 against ωB97M-V": {"on_each_member's_sign": {"agree": 4, "disagree": 0}, "on_each_pair's_order": {"agree": 6, "disagree": 0}, "mean_difference": 0.065, "mean_absolute_difference_as_percent_of_the_mean_size": 0.5, "mean_absolute_difference_in_changes_between_members_as_percent_of_their_mean_size": 5.7}, "B2GP-PLYP-D3(BJ) against ωB97M-V": {"on_each_member's_sign": {"agree": 4, "disagree": 0}, "on_each_pair's_order": {"agree": 6, "disagree": 0}, "mean_difference": -0.005, "mean_absolute_difference_as_percent_of_the_mean_size": 0.1, "mean_absolute_difference_in_changes_between_members_as_percent_of_their_mean_size": 2.4}, "CCSD(T) against ωB97M-V": {"on_each_member's_sign": {"agree": 4, "disagree": 0}, "on_each_pair's_order": {"agree": 6, "disagree": 0}, "mean_difference": 0.055, "mean_absolute_difference_as_percent_of_the_mean_size": 0.5, "mean_absolute_difference_in_changes_between_members_as_percent_of_their_mean_size": 4.8}}}, {"quantity": "the threshold at 0 K of dissociative attachment, with the electron on what remains, in eV", "methods_and_checks": ["A threshold is the least energy that an electron has to bring for the parts at rest, with no barrier or resonance calculated, and a negative one means that the step gives out energy. Single points in PySCF, in a triple-zeta basis with diffuse functions (quadruple zeta for CCSD(T)), on ωB97X-D3(BJ) structures, with a shared spin–orbit shift and, unless the value is vertical, zero-point energy. A member may never have been made. Each ion has the lowest form that any start reached. Other isomers weren't searched for, and may lie lower. Thresholds of attachment aren't checked against measurements."], "members": [{"member": "e⁻ + TiCl4 → TiCl3⁻ + Cl", "note": "ωB97M-V is 0.57 eV from CCSD(T) for this value, so the main value is unsure. CCSD(T) is unsure, since its triples move it by 1.02 eV for this value.", "ωB97M-V": 1.43, "PBE0-D3(BJ)": 1.76, "r²SCAN-D4": 2.32, "B2GP-PLYP-D3(BJ)": 2.01, "CCSD(T)": 2.0}, {"member": "e⁻ + TiCl3(OH) → TiCl2(OH)⁻ + Cl", "note": "ωB97M-V is 0.45 eV from CCSD(T) for this value, so the main value is unsure. CCSD(T) is unsure, since its triples move it by 0.86 eV for this value. Its own record has more doubts.", "ωB97M-V": 2.26, "PBE0-D3(BJ)": 2.52, "r²SCAN-D4": 3.03, "B2GP-PLYP-D3(BJ)": 2.7, "CCSD(T)": 2.71}, {"member": "e⁻ + TiCl2(OH)2 → TiCl(OH)2⁻ + Cl", "note": "CCSD(T) is unsure, since its triples move it by 0.72 eV for this value. The singlet of TiCl(OH)2⁻ lies too close to its triplet to be sure of its spin.", "ωB97M-V": 3.19, "PBE0-D3(BJ)": 3.36, "r²SCAN-D4": 3.81, "B2GP-PLYP-D3(BJ)": 3.52, "CCSD(T)": 3.54}, {"member": "e⁻ + TiCl(OH)3 → Ti(OH)3⁻ + Cl", "ωB97M-V": 3.88, "PBE0-D3(BJ)": 4.13, "r²SCAN-D4": 4.38, "B2GP-PLYP-D3(BJ)": 4.07, "CCSD(T)": 3.94}], "agreement": {"margin": 0.05, "all methods": {"on_each_member's_sign": {"agree": 4, "disagree": 0}, "on_each_pair's_order": {"agree": 6, "disagree": 0}}, "PBE0-D3(BJ) against ωB97M-V": {"on_each_member's_sign": {"agree": 4, "disagree": 0}, "on_each_pair's_order": {"agree": 6, "disagree": 0}, "mean_difference": 0.253, "mean_absolute_difference_as_percent_of_the_mean_size": 9.4, "mean_absolute_difference_in_changes_between_members_as_percent_of_their_mean_size": 5.9}, "r²SCAN-D4 against ωB97M-V": {"on_each_member's_sign": {"agree": 4, "disagree": 0}, "on_each_pair's_order": {"agree": 6, "disagree": 0}, "mean_difference": 0.695, "mean_absolute_difference_as_percent_of_the_mean_size": 25.8, "mean_absolute_difference_in_changes_between_members_as_percent_of_their_mean_size": 15.9}, "B2GP-PLYP-D3(BJ) against ωB97M-V": {"on_each_member's_sign": {"agree": 4, "disagree": 0}, "on_each_pair's_order": {"agree": 6, "disagree": 0}, "mean_difference": 0.385, "mean_absolute_difference_as_percent_of_the_mean_size": 14.3, "mean_absolute_difference_in_changes_between_members_as_percent_of_their_mean_size": 15.5}, "CCSD(T) against ωB97M-V": {"on_each_member's_sign": {"agree": 4, "disagree": 0}, "on_each_pair's_order": {"agree": 6, "disagree": 0}, "mean_difference": 0.358, "mean_absolute_difference_as_percent_of_the_mean_size": 13.3, "mean_absolute_difference_in_changes_between_members_as_percent_of_their_mean_size": 19.7}}}]}